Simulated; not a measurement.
{"formula": "C24H22N4O6", "space_group": "P-1", "property": "orbital make-up of the electronic states", "method": {"name": "r²SCAN+rVV10, with Löwdin's projections of the states", "program": "our DFT code", "known_error": "In our tests on 61 crystals, our DFT code and VASP agreed within 0.05 eV on a centre and 1 point on a share nine times in ten, but another choice of orbitals often changes a share by 10 to 60% of itself, and typically moves a centre by 0.1 eV, or by 0.3 for an early metal's d and 0.7 for a metal's p."}, "notes": ["Our DFT code projects the states on free atoms' orbitals, made orthogonal by Löwdin's method, and our own script averages over energy, so counts and shares are approximate.", "A shell's centre is the mean energy of the middle 80% of its filled states, over all its element's atoms, and its marks are the means around their 10% and 90% points. Its count includes its share of the bonds, so a formally empty shell has one too.", "What a shell has below the lowest energy that is counted, as in the 2s bands of N, O and F, is left out, so its count can be short.", "Energies are from the valence-band top, and states are counted down to −12 eV. A shell may have gaps between its marks, so its centre is a mean and needn't be a level. Weight in a distant band can pull a mark far out, and the centre too.", "The shares of the highest filled and the lowest empty state are means over any states that are degenerate with them. Those within 0.3 eV can differ, since a flatter band nearby can outweigh that state.", "The rest of the states lies in shells that aren't named, such as most elements' outer s, or in no orbital, as between the atoms.", "The remaining notes are on the crystal's structure and ground state.", "In a crystal of molecules, the gap in r²SCAN+rVV10 was typically 35 to 45% narrower than by G₀W₀ in our tests."], "structure": {"cell": {"a": 5.559, "b": 9.122, "c": 10.744, "alpha": 67.89, "beta": 84.58, "gamma": 86.18}, "sites": [["C", "2i", 0.0079, 0.0358, 0.05], ["C", "2i", 0.1577, 0.9107, 0.7544], ["C", "2i", 0.1719, 0.9824, 0.8451], ["C", "2i", 0.2049, 0.1253, 0.0468], ["C", "2i", 0.2134, 0.1972, 0.138], ["C", "2i", 0.256, 0.342, 0.5576], ["C", "2i", 0.2714, 0.4019, 0.657], ["C", "2i", 0.3378, 0.7274, 0.2959], ["C", "2i", 0.3508, 0.7881, 0.3952], ["C", "2i", 0.4453, 0.2468, 0.5301], ["C", "2i", 0.475, 0.3688, 0.7318], ["C", "2i", 0.4959, 0.4261, 0.8422], ["H", "2i", 0.0966, 0.3668, 0.5012], ["H", "2i", 0.1199, 0.4728, 0.6776], ["H", "2i", 0.1805, 0.7525, 0.2381], ["H", "2i", 0.2063, 0.5831, 0.7873], ["H", "2i", 0.204, 0.8599, 0.4191], ["H", "2i", 0.2914, 0.9177, 0.6724], ["H", "2i", 0.3277, 0.0536, 0.8309], ["H", "2i", 0.2815, 0.2202, 0.3893], ["H", "2i", 0.3559, 0.1436, 0.972], ["H", "2i", 0.358, 0.271, 0.1376], ["H", "2i", 0.3283, 0.5661, 0.9379], ["O", "2i", 0.0342, 0.256, 0.3176], ["O", "2i", 0.3424, 0.6292, 0.0779], ["O", "2i", 0.4364, 0.1866, 0.4347], ["N", "2i", 0.0316, 0.1809, 0.2349], ["N", "2i", 0.3311, 0.5344, 0.8555]], "relaxed_in": "r²SCAN+rVV10", "starting_structure": "a measured one from the Crystallography Open Database"}, "values": {"filled_shells": {"C 2p": {"electrons_per_atom": 2.7, "centre_eV": -5.15, "lower_mark_eV": -9.5, "upper_mark_eV": -1.3}, "H 1s": {"electrons_per_atom": 0.6, "centre_eV": -6.57, "lower_mark_eV": -10.0, "upper_mark_eV": -3.6}, "O 2p": {"electrons_per_atom": 4.6, "centre_eV": -3.53, "lower_mark_eV": -8.2, "upper_mark_eV": -0.8}, "N 2p": {"electrons_per_atom": 3.2, "centre_eV": -5.97, "lower_mark_eV": -9.5, "upper_mark_eV": -1.1}}, "shares_within_0.3_eV_of_the_valence_band_top_percent": {"C 2p": 68, "O 2p": 24, "N 2p": 6, "the rest": 1}, "shares_within_0.3_eV_of_the_conduction_band_bottom_percent": {"C 2p": 58, "N 2p": 25, "O 2p": 13, "H 1s": 1, "the rest": 3}, "shares_of_the_highest_filled_state_percent": {"C 2p": 68, "O 2p": 24, "N 2p": 6, "the rest": 1}, "shares_of_the_lowest_empty_state_percent": {"C 2p": 57, "N 2p": 25, "O 2p": 14, "H 1s": 1, "the rest": 3}}, "ground_state": {"method": "r²SCAN+rVV10", "program": "our DFT code", "energy_above_hull_meV_per_atom": 239, "magnetic_order": "none"}, "notes_on_the_results": {"notes": ["The remaining notes are on the crystal's structure and ground state.", "Its volume ends 7% smaller than in the measured structure from which it began. The calculation leaves out thermal and zero-point expansion."]}, "run_times": {"this_property": ["Our DFT code, r²SCAN+rVV10 single point with density of states (56 atoms, 45 k-points, 420-point k-mesh for the density of states): 1.9 min on 16 vCPUs (AMD EPYC)."]}}